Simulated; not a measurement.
{"subject": "A step of wet etching: the Ge–Ge bond of Ge(GeH₃)(OH)₂–GeH₃, attacked in water by H₃PO₄, with 3 further water molecules", "context": "The cluster is a free molecule that stands for one site of germanium, with no lattice to hold it. The etchant is met in hot phosphoric acid. Clusters and etchants are crossed systematically, so this needn't be a workable etch, and one step's rate isn't a film's etch rate.", "cluster_smiles": "[OH][Ge:1]([OH])([GeH3])[GeH3:2]", "etchant_smiles": "[OH:3]P(O)(O)=O", "numbered_atoms": "1 is the centre, 2 leaves it, and 3 or an atom like it attacks. Protons on N, O, S and halogens are free to move, so the names are of the starting forms.", "total_charge": 0, "method": {"search": "A learned potential (OrbMol-v2), with a correction for the solvent that we fitted to DFT, searched at random for the complexes, intermediates and saddles, with protons passing directly or by way of the other molecules. It kept only paths on which the named etchant breaks the named bond, though a water may bind the centre too, and which leave the cluster's other bonds whole. So an attack by another of the molecules, on another bond or on a capping group may be faster. Most of that search ran on a quicker network that we taught to copy the potential, which then refined the lowest. All structures are closed shells, so no path by way of radicals, or of the solid's own electrons and holes, was searched.", "structures_and_vibrations": "B3LYP-D4 in PySCF, in a C-PCM continuum of water with SMD's radii (but at least 2 Å for metals), then converged the lowest candidates, followed each saddle downhill to both its ends by relaxations in short steps, and gave the vibrations, by differences of its forces. Its basis is def2-SVP on H to F, and def2-TZVP on heavier atoms without the main groups' f functions, with diffuse functions on N, chalcogens and halogens. Every structure, vibration and energy here is from DFT or beyond. ", "energies": "Final energies are single points by PySCF, in the def2-TZVPD basis with density fitting, in SMD's continuum of water at 25 °C, with SMD18's radii for Br and I and at least 2 Å for each metal. Elements past Kr have def2's scalar-relativistic core potentials, and there is no other relativity, no spin–orbit coupling and no counterpoise correction. The second continuum is C-PCM, with 1.2 times the van der Waals radii (1.32 Å for H, and at least 2.4 Å for metals) and no surface tensions. The values in a vacuum are on the same structures. There most ions with two or more negative charges don't bind their last electrons, which only the basis holds in. CCSD(T) is a composite estimate of its basis limit in a vacuum, with ωB97M-V's solvation energy added: Hartree–Fock in quadruple zeta, MP2's correlation extrapolated from triple and quadruple zeta (both by PySCF), and Psi4's DLPNO-CCSD(T) less its local MP2 in triple zeta, with its normal cut-offs, but for a tight one on pairs and looser ones on triples. The bases are jun-cc-pV(n+d)Z for H, B to F and Al to Cl, cc-pwCVnZ for the d block, and aug-cc-pwCVnZ less its highest diffuse shell for the heavier p block, with core potentials from Cu on. The d block's outer cores and the heavier p block's d shells are correlated, and other cores are frozen. On 14 small reactions of ours, the local approximation was 0.014 eV (0.6% of their mean size) from canonical CCSD(T) on average, and at most 0.04 eV (3%), and bound every complex a little too weakly.", "charges_and_bond_orders": "Charges, Wiberg's bond orders (both in intrinsic atomic orbitals) and frontier levels are ωB97M-V's in SMD. Atoms are numbered by their lines in that point's own structure, and angles are in degrees.", "free_energies": "A free energy adds to each method's energy the zero-point and thermal terms of a rigid rotor and harmonic oscillator, with Grimme's free-rotor entropy for soft modes, at 1 mol/L. Each state is the lowest arrangement that was found for it, with no symmetry number or entropy of conformers, so values are for one bond. Changes of conformer and of hydrogen bonds, the moves of protons away from an intermediate's centre or within the reactants' and products' complexes, and a metal's uptake of water are all taken to be fast.", "barriers_and_rates": "The barrier is the largest rise in free energy along the path, from the separate reactants, their complex, or any intermediate that is reached before that rise's top. B3LYP-D4, with estimated thermal terms, judges which minima off the path are so reached. But where such a minimum seemed deep enough to raise the barrier, and its way in lay within about 30 kJ/mol of that top, ωB97M-V at 25 °C settles it for all methods. Every method's barrier is along the path that is lowest by ωB97M-V, which needn't be its own lowest. Rates are Eyring's, with no tunnelling or recrossing. The continuum is that of pure water at 25 °C at every temperature, which is a rough stand-in for a hot or concentrated bath, and its own entropy is counted in the energy. Bringing molecules together costs a gas's entropy here, so a barrier from the separate reactants probably grows too fast with temperature, by roughly 15 kJ/mol in 100 K, and these rates give no reliable activation energy."}, "known_errors": "These calculations missed their check against measurements, in every method. On 31 measured rates of molecules in water, ωB97M-V's barriers are 13 kJ/mol (17%) off on average, which is over a hundredfold in rate. It orders 49 of 53 clearly different pairs of molecules' rates rightly, but its differences are about as far off as the measured ones are large. Against 19 etch rates of Si, Ge and their compounds, each taken as one site's barrier, it's 27 kJ/mol (30%) off, and orders only 16 of 21 clear pairs rightly, so it doesn't predict selectivities. Its 22 activation energies are 30 kJ/mol (51%) too low on average. No molecule tested an oxidation, fluoride's attack on Si, or any bond of Si or Ge but Si–O, and nothing tested HfO₂, ZrO₂, a low-k film or any III–V compound but AlN. For bonds of Ge, ωB97M-V rightly makes SiGe slower than Si in TMAH, but with a barrier 40 kJ/mol (46%) too high. That of Ge in H₂O₂ is 57 (83%) too high, which wrongly makes it slower than Si there, though it really etches far faster. In our own tests, three new searches in place of the one, with an earlier and less thorough way of following them up, moved 102 barriers by 4 kJ/mol (6%) on average, 13 of them by over 10, and by at most 26. Converging and vibrating the structures again in a triple-zeta basis on every atom moved 21 smaller cases' barriers by 1.2 kJ/mol (1.4%) on average, and by at most 4. The forces leave out the grid's response. Adding it, on a finer grid, moved 34 structures' free energies by 0.3 kJ/mol on average (0.4% of a typical barrier), and by at most 3.", "separate_reactants": {"about": "The zero of every level is the cluster alone at 1 mol/L, and the etchant together with its waters at 1 mol/L, each in the continuum.", "cluster": {"centre": "Ge2", "centre's_charge": 0.92, "centre's_neighbours": [{"atoms": "Ge2–Ge5", "group": "GeH₃, which leaves", "length_ang": 2.448, "bond_order": 0.93, "charge": 0.25}, {"atoms": "Ge2–O1", "group": "OH", "length_ang": 1.833, "bond_order": 0.74, "charge": -0.89, "hydrogen_bonds_accepted": 0, "angle_from_the_leaving_atom": 109}, {"atoms": "Ge2–O3", "group": "OH", "length_ang": 1.833, "bond_order": 0.74, "charge": -0.89, "hydrogen_bonds_accepted": 0, "angle_from_the_leaving_atom": 109}, {"atoms": "Ge2–Ge4", "group": "GeH₃", "length_ang": 2.439, "bond_order": 0.95, "charge": 0.28, "angle_from_the_leaving_atom": 123}], "highest_filled_eV": -9.224, "lowest_empty_eV": 0.907}, "etchant_with_its_waters": {"molecules": "H₃PO₄ + 3 H₂O", "highest_filled_eV": -11.023, "imaginary_modes_counted_as_real_per_cm": ["14i"]}}, "mechanism": "associative: the centre takes a new group, and the bond breaks afterwards", "lowest_path_found": [{"point": "the reactants' complex", "molecules": "Ge₃H₈O₂ + H₃PO₄ + 3 H₂O", "free_energy_at_25_C_kJ_per_mol": {"ωB97M-V": 8.7, "PBE0-D3(BJ)": 0.4, "r²SCAN-D4": 0.0, "LC-ωPBE-D3(BJ)": 7.3, "ωB97M-V in C-PCM": 14.5}, "energy_without_thermal_terms_by_ωB97M-V_kJ_per_mol": -58.5, "centre": "Ge2", "centre's_charge": 0.9, "centre's_neighbours": [{"atoms": "Ge2–Ge5", "group": "GeH₃, which leaves", "length_ang": 2.447, "bond_order": 0.94, "charge": 0.29}, {"atoms": "Ge2–O1", "group": "OH", "length_ang": 1.869, "bond_order": 0.65, "charge": -0.79, "hydrogen_bonds_accepted": 2, "angle_from_the_leaving_atom": 108}, {"atoms": "Ge2–O3", "group": "OH", "length_ang": 1.828, "bond_order": 0.75, "charge": -0.82, "hydrogen_bonds_accepted": 1, "angle_from_the_leaving_atom": 110}, {"atoms": "Ge2–Ge4", "group": "GeH₃", "length_ang": 2.441, "bond_order": 0.95, "charge": 0.29, "angle_from_the_leaving_atom": 126}], "imaginary_modes_counted_as_real_per_cm": ["9i"]}, {"point": "saddle 1", "what": "Between the two ends of its descents, Ge2–O8 forms and H26 moves from O10 to O11.", "unstable_mode_per_cm": "55i", "that_mode_mostly_changes": ["Ge2–O8"], "free_energy_at_25_C_kJ_per_mol": {"ωB97M-V": 124.5, "PBE0-D3(BJ)": 118.3, "r²SCAN-D4": 109.9, "LC-ωPBE-D3(BJ)": 127.7, "ωB97M-V in C-PCM": 125.0}, "energy_without_thermal_terms_by_ωB97M-V_kJ_per_mol": 55.3, "centre": "Ge2", "centre's_charge": 0.95, "centre's_neighbours": [{"atoms": "Ge2–Ge5", "group": "GeH₃, which leaves", "length_ang": 2.444, "bond_order": 0.93, "charge": 0.24}, {"atoms": "Ge2–O1", "group": "OH", "length_ang": 1.908, "bond_order": 0.61, "charge": -0.94, "hydrogen_bonds_accepted": 0, "angle_from_the_leaving_atom": 104}, {"atoms": "Ge2–O3", "group": "OH", "length_ang": 1.956, "bond_order": 0.55, "charge": -0.87, "hydrogen_bonds_accepted": 1, "angle_from_the_leaving_atom": 99}, {"atoms": "Ge2–Ge4", "group": "GeH₃", "length_ang": 2.462, "bond_order": 0.91, "charge": 0.22, "angle_from_the_leaving_atom": 123}, {"atoms": "Ge2–O8", "group": "O(P)", "length_ang": 2.051, "bond_order": 0.42, "charge": -0.96, "hydrogen_bonds_accepted": 0, "angle_from_the_leaving_atom": 100}], "other_changing_bonds": [{"atoms": "O10–H26", "length_ang": 1.39, "bond_order": 0.27}, {"atoms": "O11–H26", "length_ang": 1.076, "bond_order": 0.56}]}, {"point": "intermediate 1", "what": "an adduct", "molecules": "Ge₃H₁₀PO₆⁻ + H₃O⁺ + 2 H₂O", "free_energy_at_25_C_kJ_per_mol": {"ωB97M-V": 105.1, "PBE0-D3(BJ)": 93.8, "r²SCAN-D4": 84.7, "LC-ωPBE-D3(BJ)": 105.7, "ωB97M-V in C-PCM": 93.2}, "energy_without_thermal_terms_by_ωB97M-V_kJ_per_mol": 37.8, "centre": "Ge2", "centre's_charge": 0.98, "centre's_neighbours": [{"atoms": "Ge2–Ge5", "group": "GeH₃, which leaves", "length_ang": 2.492, "bond_order": 0.86, "charge": 0.17}, {"atoms": "Ge2–O1", "group": "OH", "length_ang": 1.858, "bond_order": 0.69, "charge": -0.83, "hydrogen_bonds_accepted": 1, "angle_from_the_leaving_atom": 92}, {"atoms": "Ge2–O3", "group": "OH", "length_ang": 2.104, "bond_order": 0.38, "charge": -0.83, "hydrogen_bonds_accepted": 2, "angle_from_the_leaving_atom": 166}, {"atoms": "Ge2–Ge4", "group": "GeH₃", "length_ang": 2.464, "bond_order": 0.9, "charge": 0.25, "angle_from_the_leaving_atom": 107}, {"atoms": "Ge2–O10", "group": "O(P)", "length_ang": 1.935, "bond_order": 0.52, "charge": -0.96, "hydrogen_bonds_accepted": 0, "angle_from_the_leaving_atom": 88}], "imaginary_modes_counted_as_real_per_cm": ["37i"]}, {"point": "saddle 2", "what": "Between the two ends of its descents, Ge2–Ge5 breaks.", "unstable_mode_per_cm": "80i", "that_mode_mostly_changes": ["Ge2–Ge5"], "free_energy_at_25_C_kJ_per_mol": {"ωB97M-V": 143.1, "PBE0-D3(BJ)": 133.8, "r²SCAN-D4": 129.5, "LC-ωPBE-D3(BJ)": 156.0, "ωB97M-V in C-PCM": 143.9}, "energy_without_thermal_terms_by_ωB97M-V_kJ_per_mol": 72.6, "centre": "Ge2", "centre's_charge": 1.26, "centre's_neighbours": [{"atoms": "Ge2–Ge5", "group": "GeH₃, which leaves", "length_ang": 3.204, "bond_order": 0.24, "charge": -0.27}, {"atoms": "Ge2–O1", "group": "OH", "length_ang": 1.814, "bond_order": 0.74, "charge": -0.82, "hydrogen_bonds_accepted": 1, "angle_from_the_leaving_atom": 82}, {"atoms": "Ge2–O3", "group": "OH", "length_ang": 1.848, "bond_order": 0.66, "charge": -0.85, "hydrogen_bonds_accepted": 1, "angle_from_the_leaving_atom": 170}, {"atoms": "Ge2–Ge4", "group": "GeH₃", "length_ang": 2.438, "bond_order": 0.9, "charge": 0.32, "angle_from_the_leaving_atom": 81}, {"atoms": "Ge2–O10", "group": "O(P)", "length_ang": 1.843, "bond_order": 0.61, "charge": -0.93, "hydrogen_bonds_accepted": 0, "angle_from_the_leaving_atom": 80}]}, {"point": "intermediate 2", "what": "an intermediate with the bond broken and a new group on the centre", "molecules": "Ge₂H₇PO₆ + GeH₃⁻ + H₃O⁺ + 2 H₂O", "free_energy_at_25_C_kJ_per_mol": {"ωB97M-V": 124.0, "PBE0-D3(BJ)": 115.6, "r²SCAN-D4": 111.2, "LC-ωPBE-D3(BJ)": 134.1, "ωB97M-V in C-PCM": 128.8}, "energy_without_thermal_terms_by_ωB97M-V_kJ_per_mol": 65.4, "centre": "Ge2", "centre's_charge": 1.35, "centre's_neighbours": [{"atoms": "Ge2–Ge5", "group": "GeH₃, which leaves", "length_ang": 4.969, "bond_order": 0, "charge": -0.31}, {"atoms": "Ge2–O1", "group": "OH", "length_ang": 1.802, "bond_order": 0.75, "charge": -0.83, "hydrogen_bonds_accepted": 1, "angle_from_the_leaving_atom": 105}, {"atoms": "Ge2–O3", "group": "OH", "length_ang": 1.807, "bond_order": 0.75, "charge": -0.83, "hydrogen_bonds_accepted": 1, "angle_from_the_leaving_atom": 146}, {"atoms": "Ge2–Ge4", "group": "GeH₃", "length_ang": 2.438, "bond_order": 0.91, "charge": 0.32, "angle_from_the_leaving_atom": 59}, {"atoms": "Ge2–O10", "group": "O(P)", "length_ang": 1.827, "bond_order": 0.64, "charge": -0.94, "hydrogen_bonds_accepted": 0, "angle_from_the_leaving_atom": 63}]}, {"point": "saddle 3", "what": "Between the two ends of its descents, H24 moves from O13 to O9 and H27 moves from O10 to Ge5.", "unstable_mode_per_cm": "642i", "that_mode_mostly_changes": ["Ge5–H27", "O10–H27"], "free_energy_at_25_C_kJ_per_mol": {"ωB97M-V": 118.5, "PBE0-D3(BJ)": 109.6, "r²SCAN-D4": 101.3, "LC-ωPBE-D3(BJ)": 123.7, "ωB97M-V in C-PCM": 125.1}, "energy_without_thermal_terms_by_ωB97M-V_kJ_per_mol": 66.4, "note": "By ωB97M-V, with the thermal terms, it lies under a neighbouring minimum, and so is no barrier from that side.", "centre": "Ge2", "centre's_charge": 1.34, "centre's_neighbours": [{"atoms": "Ge2–Ge5", "group": "GeH₃, which leaves", "length_ang": 4.15, "bond_order": 0, "charge": -0.21}, {"atoms": "Ge2–O1", "group": "OH", "length_ang": 1.801, "bond_order": 0.76, "charge": -0.83, "hydrogen_bonds_accepted": 1, "angle_from_the_leaving_atom": 164}, {"atoms": "Ge2–O3", "group": "OH", "length_ang": 1.799, "bond_order": 0.77, "charge": -0.83, "hydrogen_bonds_accepted": 1, "angle_from_the_leaving_atom": 60}, {"atoms": "Ge2–Ge4", "group": "GeH₃", "length_ang": 2.439, "bond_order": 0.91, "charge": 0.33, "angle_from_the_leaving_atom": 80}, {"atoms": "Ge2–O8", "group": "O(P)", "length_ang": 1.837, "bond_order": 0.62, "charge": -0.95, "hydrogen_bonds_accepted": 0, "angle_from_the_leaving_atom": 83}], "other_changing_bonds": [{"atoms": "Ge5–H27", "length_ang": 1.955, "bond_order": 0.42}, {"atoms": "O9–H24", "length_ang": 1.423, "bond_order": 0.25}, {"atoms": "O10–H27", "length_ang": 1.149, "bond_order": 0.48}, {"atoms": "O13–H24", "length_ang": 1.064, "bond_order": 0.58}]}, {"point": "the products' complex", "molecules": "Ge₂H₇PO₆ + GeH₄ + 3 H₂O", "free_energy_at_25_C_kJ_per_mol": {"ωB97M-V": -3.9, "PBE0-D3(BJ)": 4.5, "r²SCAN-D4": -2.7, "LC-ωPBE-D3(BJ)": -3.0, "ωB97M-V in C-PCM": 4.8}, "energy_without_thermal_terms_by_ωB97M-V_kJ_per_mol": -65.2, "centre": "Ge2", "centre's_charge": 1.33, "centre's_neighbours": [{"atoms": "Ge2–Ge5", "group": "GeH₄, which leaves", "length_ang": 4.135, "bond_order": 0, "charge": 0.39}, {"atoms": "Ge2–O1", "group": "OH", "length_ang": 1.801, "bond_order": 0.77, "charge": -0.82, "hydrogen_bonds_accepted": 1}, {"atoms": "Ge2–O3", "group": "OH", "length_ang": 1.803, "bond_order": 0.76, "charge": -0.83, "hydrogen_bonds_accepted": 1}, {"atoms": "Ge2–Ge4", "group": "GeH₃", "length_ang": 2.436, "bond_order": 0.92, "charge": 0.33}, {"atoms": "Ge2–O6", "group": "O(P)", "length_ang": 1.838, "bond_order": 0.63, "charge": -0.94, "hydrogen_bonds_accepted": 0}]}], "barrier": {"at_25_C_kJ_per_mol": {"ωB97M-V": 143.1, "PBE0-D3(BJ)": 133.8, "r²SCAN-D4": 129.5, "LC-ωPBE-D3(BJ)": 156.0, "ωB97M-V in C-PCM": 143.9}, "range_over_the_methods_kJ_per_mol": 26.5, "that_range_as_percent_of_ωB97M-V's_barrier": 19, "by_ωB97M-V_it_runs": "from the separate reactants to saddle 2", "its_parts_by_ωB97M-V_kJ_per_mol": {"energy_in_a_vacuum": -20.4, "the_continuum": 93.0, "zero_point_energy": 5.1, "thermal_enthalpy": -6.5, "minus_T_times_entropy": 72.0}, "the_same_rise_by_the_structures'_B3LYP-D4_kJ_per_mol": 143.9}, "rates": [{"celsius": 25, "barrier_by_ωB97M-V_kJ_per_mol": 143.1, "log10_of_the_rate_per_second_with_1_mol_per_L_of_etchant": {"ωB97M-V": -12.3, "PBE0-D3(BJ)": -10.7, "r²SCAN-D4": -9.9, "LC-ωPBE-D3(BJ)": -14.5, "ωB97M-V in C-PCM": -12.4}, "log10_of_the_dilute_rate_constant_from_the_separate_reactants_by_ωB97M-V_L_per_mol_s": -12.3}, {"celsius": 80, "barrier_by_ωB97M-V_kJ_per_mol": 156.2, "log10_of_the_rate_per_second_with_1_mol_per_L_of_etchant": {"ωB97M-V": -10.2, "PBE0-D3(BJ)": -8.9, "r²SCAN-D4": -8.2, "LC-ωPBE-D3(BJ)": -12.2, "ωB97M-V in C-PCM": -10.4}}, {"celsius": 160, "barrier_by_ωB97M-V_kJ_per_mol": 175.3, "log10_of_the_rate_per_second_with_1_mol_per_L_of_etchant": {"ωB97M-V": -8.2, "PBE0-D3(BJ)": -7.1, "r²SCAN-D4": -6.6, "LC-ωPBE-D3(BJ)": -9.7, "ωB97M-V in C-PCM": -8.3}}], "another_path": {"mechanism": "direct: no adduct of the new group was found to lie on the path", "points": ["the reactants' complex", {"point": "saddle 4", "what": "Between the two ends of its descents, Ge2–O10 forms and Ge2–Ge5 breaks.", "unstable_mode_per_cm": "45i", "that_mode_mostly_changes": ["Ge2–Ge5"], "free_energy_at_25_C_kJ_per_mol": {"ωB97M-V": 143.7, "PBE0-D3(BJ)": 138.5, "r²SCAN-D4": 134.2, "LC-ωPBE-D3(BJ)": 157.3, "ωB97M-V in C-PCM": 138.9}, "energy_without_thermal_terms_by_ωB97M-V_kJ_per_mol": 79.5, "centre": "Ge2", "centre's_charge": 1.3, "centre's_neighbours": [{"atoms": "Ge2–Ge5", "group": "GeH₃, which leaves", "length_ang": 3.614, "bond_order": 0.09, "charge": -0.4}, {"atoms": "Ge2–O1", "group": "OH", "length_ang": 1.817, "bond_order": 0.71, "charge": -0.81, "hydrogen_bonds_accepted": 2, "angle_from_the_leaving_atom": 66}, {"atoms": "Ge2–O3", "group": "OH", "length_ang": 1.799, "bond_order": 0.76, "charge": -0.82, "hydrogen_bonds_accepted": 1, "angle_from_the_leaving_atom": 92}, {"atoms": "Ge2–Ge4", "group": "GeH₃", "length_ang": 2.438, "bond_order": 0.91, "charge": 0.33, "angle_from_the_leaving_atom": 79}, {"atoms": "Ge2–O10", "group": "O(P)", "length_ang": 1.86, "bond_order": 0.61, "charge": -0.94, "hydrogen_bonds_accepted": 0, "angle_from_the_leaving_atom": 160}]}, "intermediate 2", "saddle 3", "the products' complex"], "barrier_at_25_C_kJ_per_mol": {"ωB97M-V": 143.7, "PBE0-D3(BJ)": 138.5, "r²SCAN-D4": 134.2, "LC-ωPBE-D3(BJ)": 157.3, "ωB97M-V in C-PCM": 138.9}}, "net_reaction": {"about": "That bond's reaction with the neutral reagent, between separate molecules in the continuum with no explicit water, each at 1 mol/L but for water, which is pure. Against eight measured equilibria, ωB97M-V's net reactions are 28 kJ/mol (109%) too favourable for the four in which HF replaces a borate's OH, and 6 (47%) off on average for the rest.", "smiles": "O=P(O)(O)O + [OH][Ge]([OH])([GeH3])[GeH3] >> O=P(O)(O)[O][Ge]([OH])([OH])[GeH3] + [GeH4]", "free_energy_at_25_C_kJ_per_mol": {"ωB97M-V": -34.8, "PBE0-D3(BJ)": -23.5, "r²SCAN-D4": -32.6, "LC-ωPBE-D3(BJ)": -31.3, "CCSD(T)": -29.9, "ωB97M-V in C-PCM": -33.0}, "energy_without_thermal_terms_by_ωB97M-V_kJ_per_mol": -38.6}, "other_saddles_or_held_points": {"about": "These are the structures' own B3LYP-D4 energies, with no thermal terms, above the reactants' complex. None is on the paths above.", "list": [{"between": ["intermediate 1", "a side reaction's product"], "is_a_saddle": true, "energy_kJ_per_mol": 97.6, "changing_bonds_ang": ["Ge–O 2.08", "O–H 1.48", "O–H 1.58", "O–H 1.05", "O–H 1.22", "O–H 1.20"]}, {"between": ["intermediate 2", "an intermediate with the bond broken and a new group on the centre"], "is_a_saddle": true, "energy_kJ_per_mol": 146.7, "changing_bonds_ang": ["O–H 1.21", "O–H 1.21"]}, {"between": ["the reactants' complex", "an intermediate with the bond broken and a new group on the centre"], "is_a_saddle": true, "energy_kJ_per_mol": 155.8, "changing_bonds_ang": ["Ge–Ge 3.57"]}]}, "starts_in_the_search": 8857, "series": ["Ge–GeH₃, with OH or GeH₃ on the centre, in which what changes is the number of GeH₃ groups on the centre", "Ge(GeH₃)–GeH₃, with H or OH on the centre, in which what changes is the number of OH groups on the centre", "Ge(GeH₃)–GeH₃, with OH or F on the centre, in which what changes is the number of F groups on the centre", "M(OH)₂ with two M′H₃ groups, one of which leaves, in which what changes is the elements M and M′", "Ge(GeH₃)(OH)₂–GeH₃ with each etchant"], "structures_ang": {"the separate cluster": ["O -1.349 -1.132 1.211", "Ge -0.415 0.057 0.174", "O -1.645 1.314 -0.341", "Ge 1.050 1.229 1.732", "Ge 0.430 -1.097 -1.813", "H -1.805 -1.797 0.670", "H -2.152 1.022 -1.116", "H 0.211 1.858 2.860", "H 2.054 0.228 2.332", "H 1.812 2.332 0.977", "H 1.154 -0.086 -2.721", "H 1.410 -2.206 -1.389", "H -0.755 -1.722 -2.577"], "the reactants' complex": ["O 1.083 0.133 1.302", "Ge 0.608 -1.562 0.672", "O -0.469 -1.089 -0.727", "Ge -0.902 -2.482 2.356", "Ge 2.638 -2.638 -0.169", "O -1.929 0.926 -0.281", "P -1.204 2.316 -0.271", "O 0.346 2.042 -0.308", "O -1.563 2.968 1.118", "O -1.591 3.217 -1.386", "O -0.746 1.337 3.000", "O -0.634 2.027 -3.719", "O 0.746 -0.236 -2.954", "H 2.012 0.191 1.578", "H 0.036 -0.815 -1.546", "H -1.437 -3.842 1.879", "H -0.119 -2.655 3.669", "H -2.064 -1.495 2.562", "H 3.257 -1.729 -1.246", "H 2.262 -4.002 -0.770", "H 3.619 -2.824 1.000", "H -1.350 0.088 -0.470", "H 0.683 1.320 0.318", "H -1.308 2.377 1.904", "H -0.058 0.849 2.486", "H -1.421 0.669 3.201", "H -1.395 1.782 -4.267", "H -1.021 2.490 -2.939", "H 1.655 0.046 -2.771", "H 0.267 0.590 -3.221"], "saddle 1": ["O -2.558 -1.579 1.561", "Ge -2.126 0.141 0.860", "O -0.991 1.716 0.623", "Ge -2.830 1.169 2.983", "Ge -3.432 0.284 -1.202", "O 1.939 -0.208 0.161", "P 0.723 -0.722 -0.690", "O -0.508 -0.918 0.176", "O 0.483 0.500 -1.699", "O 1.123 -1.965 -1.437", "O 3.364 -2.218 -2.431", "O 1.259 1.471 1.941", "O 4.477 -0.482 -0.960", "H -2.221 -2.281 0.983", "H -0.616 1.759 -0.272", "H -1.640 1.247 3.968", "H -3.335 2.614 2.764", "H -3.958 0.377 3.682", "H -4.438 1.453 -1.139", "H -4.215 -1.021 -1.456", "H -2.494 0.528 -2.406", "H 1.724 0.491 0.900", "H 3.921 -1.529 -1.887", "H -0.290 0.389 -2.282", "H 3.361 -1.933 -3.362", "H 2.366 -2.120 -2.040", "H 1.761 2.300 1.906", "H 0.363 1.671 1.520", "H 5.119 -0.850 -0.332", "H 3.670 -0.286 -0.433"], "intermediate 1": ["O 2.141 0.239 -0.128", "Ge 0.724 -0.914 -0.467", "O 0.523 -1.023 1.625", "Ge 0.944 -3.367 -0.392", "Ge 0.635 -0.253 -2.868", "O -2.292 2.037 0.143", "P -1.740 0.782 0.749", "O -2.941 -0.022 1.384", "O -0.698 1.099 1.879", "O -1.044 -0.154 -0.268", "O -0.731 3.410 -1.232", "O -1.806 -2.210 2.313", "O 1.610 2.837 -0.559", "H 2.426 0.200 0.799", "H 1.340 -1.302 2.065", "H 1.420 -3.898 -1.761", "H -0.433 -3.981 -0.073", "H 1.947 -3.794 0.698", "H 1.921 -0.652 -3.637", "H -0.540 -0.962 -3.590", "H 0.436 1.266 -3.089", "H -1.864 -2.303 3.276", "H -2.627 -0.896 1.791", "H -0.057 0.261 1.961", "H 1.785 1.865 -0.407", "H -0.876 4.353 -1.042", "H -0.875 -1.901 2.131", "H -1.410 2.846 -0.647", "H 0.254 3.162 -0.935", "H 1.826 3.273 0.281"], "saddle 2": ["O 0.118 -0.548 2.384", "Ge 0.861 0.356 0.998", "O 2.475 -0.544 1.009", "Ge 1.367 2.739 0.888", "Ge -2.129 1.466 0.692", "O 1.286 -0.878 -2.776", "P 0.016 -0.478 -1.977", "O -1.172 -1.301 -2.365", "O -0.174 1.061 -2.312", "O 0.299 -0.618 -0.462", "O 3.461 -0.592 -1.507", "O -2.634 -1.948 -0.391", "O -1.058 -2.839 1.364", "H -0.700 -0.089 2.647", "H 3.097 -0.149 1.640", "H 2.894 2.926 0.798", "H 0.652 3.285 -0.350", "H 0.796 3.332 2.183", "H -2.243 1.873 -0.860", "H -3.301 0.366 0.605", "H -3.070 2.636 1.213", "H 2.194 -0.732 -2.288", "H -2.059 -1.710 -1.220", "H -0.944 1.471 -1.852", "H 3.886 0.262 -1.684", "H 3.173 -0.555 -0.553", "H -0.611 -2.065 1.790", "H -1.992 -2.333 0.346", "H -1.515 -3.309 2.078", "H -2.970 -1.087 -0.036"], "intermediate 2": ["O 1.342 -1.358 2.006", "Ge 1.565 0.019 0.864", "O 3.272 -0.057 0.275", "Ge 0.898 2.260 1.556", "Ge -3.027 1.708 -0.004", "O 1.013 -0.485 -2.973", "P -0.046 -0.350 -1.836", "O -1.227 -1.229 -2.104", "O -0.392 1.177 -1.761", "O 0.620 -0.769 -0.486", "O 3.295 0.542 -2.423", "O -2.536 -1.877 -0.031", "O -0.969 -2.797 1.719", "H 1.551 -1.127 2.926", "H 3.635 -0.959 0.301", "H 1.930 2.671 2.613", "H 0.949 3.150 0.313", "H -0.509 2.119 2.138", "H -3.426 0.395 0.845", "H -3.236 2.702 1.220", "H -4.481 1.895 -0.627", "H 1.926 -0.049 -2.785", "H -2.894 -1.020 0.319", "H -1.231 1.411 -1.185", "H 3.307 1.505 -2.544", "H 3.373 0.399 -1.448", "H -0.701 -3.704 1.504", "H -2.010 -1.639 -0.894", "H -0.126 -2.285 1.821", "H -1.864 -2.250 0.681"], "saddle 3": ["O 0.751 -1.000 2.541", "Ge -0.323 -0.338 1.256", "O -1.451 -1.687 0.876", "Ge -1.119 1.923 1.703", "Ge -3.136 0.075 -1.767", "O 0.791 -0.971 -2.582", "P 0.932 0.224 -1.571", "O 0.861 -0.420 -0.146", "O 2.259 0.900 -1.774", "O -0.247 1.210 -1.749", "O -0.841 -2.777 -1.675", "O 3.313 -0.099 2.072", "O 3.467 1.652 0.265", "H 0.792 -1.972 2.532", "H -2.318 -1.344 0.579", "H 0.040 2.843 1.304", "H -2.364 2.135 0.841", "H -1.423 1.989 3.204", "H -3.454 -1.178 -2.684", "H -3.632 -0.557 -0.391", "H -4.435 0.925 -2.077", "H 0.135 -1.692 -2.277", "H -1.036 -2.466 -0.760", "H 2.949 1.334 -0.608", "H 2.399 -0.417 2.286", "H -1.691 -2.709 -2.140", "H -1.317 0.790 -1.771", "H 3.685 0.220 2.909", "H 3.368 0.935 1.024", "H 3.046 2.473 0.576"], "the products' complex": ["O 2.583 0.609 -0.797", "Ge 0.840 1.048 -0.688", "O 0.165 0.332 -2.200", "Ge 0.428 3.392 -0.164", "Ge -3.178 1.188 0.280", "O 0.161 -0.015 0.649", "P 0.497 -1.407 1.290", "O 1.518 -1.174 2.455", "O 1.293 -2.240 0.218", "O -0.736 -2.070 1.791", "O -0.100 -2.427 -1.935", "O -2.355 -2.732 -0.372", "O 3.558 0.257 1.764", "H 0.780 -2.379 -0.663", "H -0.717 0.687 -2.404", "H 0.311 3.476 1.361", "H -0.872 3.772 -0.876", "H 1.636 4.167 -0.702", "H -2.487 1.015 -1.082", "H -2.256 1.967 1.231", "H -4.491 1.968 0.085", "H -3.491 -0.194 0.878", "H 2.350 -0.633 2.213", "H 2.722 -0.258 -1.217", "H -0.059 -1.469 -2.159", "H -0.984 -2.547 -1.506", "H -1.858 -2.517 0.453", "H -2.983 -2.000 -0.472", "H 3.337 0.426 0.817", "H 4.389 -0.243 1.752"], "saddle 4": ["O -0.060 1.342 -0.289", "Ge 0.831 -0.016 0.526", "O -0.370 -0.816 1.601", "Ge 3.157 0.179 1.229", "Ge 0.725 3.026 2.474", "O 1.758 -1.521 -3.228", "P 0.485 -0.987 -2.459", "O -0.690 -1.743 -2.969", "O 0.435 0.561 -2.754", "O 0.712 -1.163 -0.934", "O -2.792 -1.552 -1.476", "O -2.092 -2.707 0.688", "O -2.723 0.925 -0.850", "H 0.082 2.128 0.309", "H -0.028 -0.959 2.499", "H 3.716 1.369 0.444", "H 3.137 0.419 2.740", "H 3.832 -1.146 0.850", "H 2.135 3.654 2.878", "H -0.132 4.322 2.843", "H 0.486 2.289 3.870", "H 2.595 -1.068 -3.021", "H -1.422 -2.076 1.054", "H 0.219 1.107 -1.944", "H -2.807 -0.552 -1.217", "H -2.004 -1.660 -2.111", "H -1.787 1.111 -0.590", "H -2.534 -2.064 -0.615", "H -3.256 1.127 -0.064", "H -1.607 -3.530 0.516"]}, "run_times": ["search by a learned potential (OrbMol-v2) plus a model of solvation (30 atoms): 565 s on 32 vCPUs (Intel Xeon).", "convergence of saddles, with the descents to their ends, by B3LYP-D4 in C-PCM water, in PySCF, 6 runs (30 atoms): 848 to 2,482 s each on 16 vCPUs (AMD EPYC, Intel Xeon).", "relaxation of the lowest candidates by B3LYP-D4 in C-PCM water, in PySCF, 5 runs (30 atoms): 70 to 1,182 s each on 16 vCPUs (AMD EPYC, Intel Xeon).", "vibrations by B3LYP-D4 in C-PCM water, in PySCF, 8 runs (30 atoms): 943 to 1,455 s each on 32 vCPUs (AMD EPYC, Intel Xeon).", "def2-TZVPD single points in PySCF, in four functionals in SMD water, and in ωB97M-V also in C-PCM and a vacuum, 10 runs (30 atoms): 806 to 1,394 s each on 8 vCPUs (AMD EPYC, Intel Xeon).", "search by a learned potential (OrbMol-v2) plus a model of solvation, 3 runs (13 to 17 atoms): 85 to 428 s each on 16 vCPUs (Intel Xeon).", "relaxation of the lowest candidates by B3LYP-D4 in C-PCM water, in PySCF, 4 runs (5 to 17 atoms): 34 to 276 s each on 4 vCPUs (AMD EPYC).", "vibrations by B3LYP-D4 in C-PCM water, in PySCF, 3 runs (13 to 17 atoms): 180 to 391 s each on 16 vCPUs (AMD EPYC, Intel Xeon).", "search by a learned potential (OrbMol-v2) plus a model of solvation, 2 runs (5 to 8 atoms): 15 to 161 s each on 4 vCPUs (AMD EPYC).", "vibrations by B3LYP-D4 in C-PCM water, in PySCF, 2 runs (5 to 8 atoms): 17 to 79 s each on 4 vCPUs (AMD EPYC).", "relaxation of the lowest candidates by B3LYP-D4 in C-PCM water, in PySCF (16 atoms): 270 s on 8 vCPUs (AMD EPYC).", "def2-TZVPD single points in PySCF, in four functionals in SMD water, and in ωB97M-V also in C-PCM and a vacuum, 5 runs (5 to 17 atoms): 25 to 370 s each on 4 vCPUs (AMD EPYC)."]}